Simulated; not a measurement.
{"material": "amorphous Sc₂Ti₂O₇ on monolayer MoS₂", "family": "amorphous insulators on monolayer channels", "design": {"channel": "MoS2", "host": "Ti", "guest": "Sc", "share": 0.5, "nitrogen": 0}, "what": "one periodic stack of amorphous Sc₂Ti₂O₇ and monolayer MoS₂, with two interfaces", "formula": "Mo12Sc22Ti22H8O81S24", "method": "A stack is periodic, with one perfect trigonal prismatic sheet of 12 formula units between the two faces of a film of the insulator. The film was melted and quenched alone by the learned potential PET-MAD, with every mass set to 25 u, and four hydrogens on each face, which extra anions balance (two H₂O in an oxide). Restraints kept it within 21 Å, the anions apart, and each hydrogen on an anion near its face. That potential, with D3's dispersion, laid the sheet on the film and set the stack's height. Then r²SCAN+rVV10 relaxed its atoms for up to about eight steps at Γ, and r²SCAN at one other k-point lined up the sheet and the film's middle by the potentials at their atoms. The insulator's edges are medians over 6 cells of the glass alone, which PET-MAD quenched and r²SCAN relaxed. They are from PBE0 with 1/ε∞ of exact exchange, in one snapshot of PET-MAD's zero-point and 300 K vibrations. The sheet is cut from the 2H crystal, as r²SCAN+rVV10 relaxes that. Its edges are the free sheet's in HSE06, each moved as spin–orbit coupling moves r²SCAN's. The code is our DFT code, but for the crystal, the spin–orbit shifts and the glass's ε∞, which are VASP's.", "check_against_measurements": {"summary": "This method failed its check, against 20 barriers for holes by photoemission on MoS₂ and WS₂ of one or more layers. A change of insulator was 1.31 eV off (root mean square), where 0.5 was allowed and predicting no change gives 1.28. The values were 1.0 eV off, and the worst, one each of TiO₂ and ZnO, 2.5 eV. Three changes of channel on silica were 0.95 eV off, against 0.57. Six conduction edges by internal photoemission were from 0.4 eV too low to 1.4 eV too high. These figures are from before hydrogen was tethered to the anions in the melt. The channel's gap, which the barrier for electrons subtracts, is unchecked, as are the density, the permittivity and the bonds.", "properties": {}}, "caveats": ["The barriers rest on the dipoles of the film's faces, which the potential and the assumed amount of hydrogen set, and the standard errors leave that out. The potential feels no long-range field, and nothing keeps a film unpolarised. So a stack's barriers are for the film's middle, between faces whose own can differ by 2 eV. An insulator that is grown on a sheet may meet it quite differently, and its screening of the sheet's gap isn't included.", "A stack has a gap if r²SCAN gives it over 0.3 eV at its one k-point. The others are averaged in, and the mean is unsound if they are the majority.", "By our own rule, a cell is partly crystallised if its cations' strongest Bragg peak is over half a perfect crystal's. Glassy ones have 0.15 to 0.4 of it, and some lie between.", "The hybrid's gaps of these glasses can miss those of real films by about 2 eV either way. Silica's is 9.9 eV against a measured 8.9 (Afanas'ev and Stesmans, 2000).", "The quick quench leaves defects in some films, such as molecules of water, or silicon with under four anions."], "against_photoemission": "This very pair wasn't compared. In the check's TiO₂ on monolayer MoS₂, the barrier for holes is within 0.1 eV of one group's measured value. In the check's TiO₂ on multilayer MoS₂, the barrier for holes is 2.49 eV above one group's measured value. Those two groups' measurements conflict by about 2.5 eV, once the calculated change with thickness is allowed for. This design may miss by another amount.", "this_stack": {"electron_barrier_ev": 1.17, "hole_barrier_ev": 1.827, "r2scan_gap_at_one_k_point_ev": 2.143}, "mean_of_all_stacks": {"electron_barrier_ev": 1.314, "hole_barrier_ev": 1.682, "percent_with_a_gap": 100.0}, "partly_crystallised": false, "strongest_bragg_peak_of_the_cations": 0.298, "closest_pair_across_without_hydrogen": {"atoms": "S–O", "angstrom": 3.15}, "hydrogens_on_no_anion": 0, "oxygens_with_two_or_more_hydrogens": 0, "quench_ps": 15.3, "structure_from_learned_potential": {"lattice_angstrom": [[11.0, 0.0, 0.0], [-5.5, 9.526, 0.0], [0.0, 0.0, 26.347]], "sites_fractional": [["Mo", 0.1552, 0.6669, 0.0621], ["S", 0.8214, 0.3325, 0.0034], ["S", 0.8217, 0.3337, 0.1214], ["Mo", 0.3219, 0.0001, 0.0626], ["S", 0.9883, 0.6671, 0.0031], ["S", 0.9869, 0.6669, 0.1201], ["Mo", 0.1547, 0.1663, 0.063], ["S", 0.8215, 0.8337, 0.0036], ["S", 0.8223, 0.834, 0.1216], ["Mo", 0.3221, 0.5002, 0.0628], ["S", 0.9888, 0.1664, 0.0038], ["S", 0.988, 0.1668, 0.1217], ["Mo", 0.4885, 0.8334, 0.0626], ["S", 0.1553, 0.4994, 0.0035], ["S", 0.1546, 0.5, 0.1214], ["Mo", 0.4884, 0.3332, 0.0627], ["S", 0.1559, 0.0012, 0.0036], ["S", 0.1551, 0.9997, 0.1216], ["Mo", 0.6554, 0.6673, 0.0628], ["S", 0.3208, 0.3329, 0.0042], ["S", 0.3218, 0.3337, 0.122], ["Mo", 0.8219, 0.9998, 0.0627], ["S", 0.4886, 0.6667, 0.0038], ["S", 0.4887, 0.6677, 0.1218], ["Mo", 0.6553, 0.1666, 0.0626], ["S", 0.3227, 0.8343, 0.0034], ["S", 0.3216, 0.8334, 0.1214], ["Mo", 0.8212, 0.4991, 0.0621], ["S", 0.4886, 0.1669, 0.0036], ["S", 0.4886, 0.1664, 0.1216], ["Mo", 0.9883, 0.8343, 0.0622], ["S", 0.6549, 0.5007, 0.004], ["S", 0.6559, 0.5004, 0.1215], ["Mo", 0.9878, 0.3328, 0.0625], ["S", 0.6553, 0.9999, 0.0036], ["S", 0.6551, 0.0001, 0.1216], ["Ti", 0.1021, 0.0944, 0.4303], ["Ti", 0.4334, 0.663, 0.4084], ["O", 0.1712, 0.5503, 0.7093], ["Sc", 0.5392, 0.2842, 0.637], ["O", 0.7379, 0.9723, 0.6055], ["O", 0.4564, 0.5344, 0.4444], ["O", 0.3975, 0.7692, 0.4598], ["Ti", 0.0224, 0.3927, 0.5122], ["O", 0.0696, 0.0587, 0.6017], ["Sc", 0.5338, 0.5729, 0.664], ["O", 0.6712, 0.3445, 0.4231], ["Sc", 0.361, 0.2951, 0.7282], ["Ti", 0.8637, 0.8816, 0.7282], ["Sc", 0.3168, 0.5956, 0.5788], ["O", 0.8955, 0.0524, 0.7278], ["Sc", 0.1377, 0.6298, 0.3755], ["O", 0.9067, 0.68, 0.5678], ["O", 0.9958, 0.4844, 0.5656], ["O", 0.8427, 0.6548, 0.7492], ["O", 0.614, 0.4101, 0.8003], ["O", 0.5848, 0.1452, 0.5951], ["O", 0.6755, 0.2646, 0.3323], ["O", 0.4379, 0.8159, 0.5586], ["Sc", 0.1815, 0.0328, 0.5435], ["Sc", 0.1882, 0.9403, 0.3462], ["O", 0.4893, 0.5908, 0.8336], ["O", 0.5691, 0.5617, 0.2449], ["O", 0.6631, 0.788, 0.6981], ["O", 0.4536, 0.5381, 0.5487], ["O", 0.9134, 0.0502, 0.4512], ["O", 0.46, 0.333, 0.3719], ["Sc", 0.8139, 0.1863, 0.7249], ["O", 0.1762, 0.8785, 0.5945], ["O", 0.9752, 0.6071, 0.6723], ["O", 0.9486, 0.8611, 0.4095], ["Ti", 0.2946, 0.7181, 0.687], ["O", 0.2546, 0.5404, 0.388], ["O", 0.4208, 0.7353, 0.269], ["Ti", 0.854, 0.7875, 0.3483], ["Sc", 0.3221, 0.9149, 0.4616], ["O", 0.7539, 0.6104, 0.3622], ["O", 0.6909, 0.7972, 0.5247], ["O", 0.3408, 0.1121, 0.617], ["O", 0.9599, 0.3308, 0.4429], ["Sc", 0.7832, 0.1796, 0.5842], ["Ti", 0.5997, 0.8799, 0.6535], ["O", 0.1919, 0.0223, 0.4644], ["Sc", 0.576, 0.224, 0.4915], ["O", 0.5082, 0.6133, 0.351], ["Ti", 0.5494, 0.8403, 0.5058], ["O", 0.7455, 0.8181, 0.7902], ["O", 0.3201, 0.2857, 0.8002], ["O", 0.9805, 0.51, 0.3266], ["O", 0.1768, 0.3951, 0.6178], ["O", 0.9177, 0.8367, 0.6583], ["O", 0.2644, 0.2481, 0.5463], ["Ti", 0.8239, 0.1549, 0.4657], ["O", 0.6153, 0.0143, 0.3041], ["O", 0.3845, 0.0379, 0.5243], ["O", 0.1423, 0.7479, 0.5057], ["O", 0.4325, 0.9087, 0.6496], ["O", 0.9497, 0.213, 0.5329], ["O", 0.8344, 0.3731, 0.747], ["O", 0.0454, 0.9037, 0.7401], ["O", 0.8316, 0.5766, 0.2499], ["O", 0.1637, 0.1178, 0.3648], ["Ti", 0.3486, 0.3965, 0.502], ["Ti", 0.4669, 0.4169, 0.8344], ["O", 0.4641, 0.3546, 0.8992], ["O", 0.473, 0.0905, 0.4282], ["O", 0.8713, 0.2711, 0.6501], ["Sc", 0.8597, 0.8792, 0.5893], ["O", 0.2145, 0.4743, 0.5125], ["Ti", 0.4121, 0.8689, 0.3056], ["Ti", 0.9984, 0.6413, 0.2781], ["Sc", 0.5297, 0.6972, 0.7702], ["O", 0.1973, 0.6592, 0.6169], ["Ti", 0.443, 0.5808, 0.2862], ["O", 0.6339, 0.1051, 0.7778], ["Sc", 0.8389, 0.3692, 0.3839], ["O", 0.9694, 0.5608, 0.422], ["O", 0.4582, 0.516, 0.7331], ["O", 0.649, 0.0362, 0.6908], ["O", 0.6725, 0.4336, 0.5879], ["Ti", 0.4023, 0.9939, 0.593], ["Ti", 0.8146, 0.8461, 0.4706], ["O", 0.1862, 0.176, 0.6858], ["O", 0.2124, 0.7728, 0.3132], ["O", 0.1756, 0.8195, 0.4061], ["O", 0.7731, 0.2768, 0.5108], ["Sc", 0.4709, 0.0099, 0.7261], ["Ti", 0.5204, 0.2032, 0.3688], ["Ti", 0.078, 0.6944, 0.57], ["O", 0.7793, 0.9009, 0.3338], ["Ti", 0.2169, 0.2562, 0.6206], ["O", 0.9602, 0.9007, 0.5162], ["Sc", 0.6148, 0.4948, 0.4181], ["O", 0.7524, 0.1253, 0.3973], ["O", 0.7702, 0.6508, 0.469], ["Ti", 0.7367, 0.4624, 0.7492], ["Ti", 0.0367, 0.7261, 0.7341], ["Ti", 0.6708, 0.9511, 0.3679], ["O", 0.0912, 0.677, 0.7911], ["O", 0.5205, 0.3793, 0.4939], ["O", 0.4066, 0.3692, 0.6424], ["O", 0.2916, 0.4168, 0.2968], ["O", 0.4266, 0.7965, 0.7402], ["O", 0.39, 0.0447, 0.3265], ["O", 0.4628, 0.8316, 0.3663], ["O", 0.4604, 0.1829, 0.7101], ["Sc", 0.6547, 0.5648, 0.5413], ["Sc", 0.2917, 0.3559, 0.3686], ["Sc", 0.1379, 0.9751, 0.6641], ["O", 0.433, 0.679, 0.646], ["O", 0.6466, 0.0251, 0.4987], ["O", 0.0017, 0.8126, 0.3076], ["Sc", 0.8121, 0.6004, 0.6368], ["O", 0.221, 0.8446, 0.7021], ["Sc", 0.0401, 0.4643, 0.6494], ["O", 0.6554, 0.4603, 0.6858], ["O", 0.214, 0.2815, 0.4434], ["O", 0.6508, 0.8322, 0.4277], ["O", 0.6877, 0.6775, 0.6096], ["Sc", 0.9915, 0.7246, 0.4556], ["O", 0.1039, 0.6482, 0.2246], ["H", 0.6449, 0.1166, 0.3074], ["H", 0.5365, 0.5015, 0.2155], ["H", 0.0573, 0.6154, 0.1923], ["H", 0.7375, 0.5651, 0.2507], ["H", 0.7711, 0.7741, 0.8164], ["H", 0.5271, 0.4211, 0.9237], ["H", 0.1079, 0.5991, 0.7889], ["H", 0.6368, 0.1724, 0.8018]]}, "structure_after_r2scan": {"lattice_angstrom": [[11.0, 0.0, 0.0], [-5.5, 9.526, 0.0], [0.0, 0.0, 26.347]], "sites_fractional": [["Mo", 0.1197, 0.6421, 0.0651], ["S", 0.7857, 0.3081, 0.006], ["S", 0.7859, 0.3084, 0.1248], ["Mo", 0.2858, 0.9752, 0.0652], ["S", 0.9524, 0.642, 0.006], ["S", 0.9515, 0.6415, 0.1238], ["Mo", 0.1191, 0.1419, 0.0657], ["S", 0.7854, 0.8088, 0.0063], ["S", 0.786, 0.809, 0.1251], ["Mo", 0.286, 0.4751, 0.0655], ["S", 0.9525, 0.1417, 0.0063], ["S", 0.9524, 0.1422, 0.1249], ["Mo", 0.4526, 0.8086, 0.0654], ["S", 0.1196, 0.475, 0.0061], ["S", 0.1192, 0.475, 0.1245], ["Mo", 0.4516, 0.3079, 0.0655], ["S", 0.1189, 0.9755, 0.0062], ["S", 0.1192, 0.9749, 0.1248], ["Mo", 0.6192, 0.6426, 0.0659], ["S", 0.2851, 0.3081, 0.0063], ["S", 0.2858, 0.3086, 0.125], ["Mo", 0.7857, 0.9753, 0.0657], ["S", 0.4528, 0.6417, 0.0063], ["S", 0.4522, 0.6421, 0.125], ["Mo", 0.619, 0.142, 0.0655], ["S", 0.2863, 0.8088, 0.0059], ["S", 0.2865, 0.8091, 0.1244], ["Mo", 0.7858, 0.4744, 0.0653], ["S", 0.4524, 0.1421, 0.006], ["S", 0.452, 0.1414, 0.1247], ["Mo", 0.9522, 0.809, 0.0654], ["S", 0.6193, 0.4759, 0.007], ["S", 0.6189, 0.4745, 0.1246], ["Mo", 0.9524, 0.3085, 0.0654], ["S", 0.6193, 0.9754, 0.0062], ["S", 0.6188, 0.9753, 0.1249], ["Ti", 0.1087, 0.0982, 0.4299], ["Ti", 0.4446, 0.6682, 0.4053], ["O", 0.1831, 0.5599, 0.7084], ["Sc", 0.5479, 0.2901, 0.6363], ["O", 0.7485, 0.9818, 0.6061], ["O", 0.4574, 0.5257, 0.4372], ["O", 0.4022, 0.7666, 0.4574], ["Ti", 0.0297, 0.3949, 0.512], ["O", 0.0814, 0.0664, 0.601], ["Sc", 0.5438, 0.5814, 0.6628], ["O", 0.6816, 0.3453, 0.4232], ["Sc", 0.3738, 0.3057, 0.7284], ["Ti", 0.8747, 0.8868, 0.7279], ["Sc", 0.3289, 0.6044, 0.576], ["O", 0.9019, 0.0566, 0.7269], ["Sc", 0.1494, 0.6377, 0.3755], ["O", 0.9154, 0.6834, 0.5674], ["O", 0.0057, 0.4885, 0.5655], ["O", 0.8534, 0.6627, 0.7463], ["O", 0.6178, 0.421, 0.7994], ["O", 0.5941, 0.1519, 0.5936], ["O", 0.6888, 0.2714, 0.3316], ["O", 0.4422, 0.8257, 0.5546], ["Sc", 0.191, 0.0395, 0.5424], ["Sc", 0.1987, 0.9475, 0.3456], ["O", 0.4949, 0.5978, 0.8337], ["O", 0.5868, 0.5761, 0.2429], ["O", 0.6738, 0.7936, 0.6979], ["O", 0.4684, 0.5548, 0.5425], ["O", 0.92, 0.0548, 0.451], ["O", 0.4734, 0.3397, 0.3703], ["Sc", 0.8218, 0.1926, 0.7257], ["O", 0.1856, 0.8851, 0.5938], ["O", 0.9887, 0.617, 0.6706], ["O", 0.9554, 0.8657, 0.4093], ["Ti", 0.3075, 0.7269, 0.685], ["O", 0.2667, 0.5465, 0.384], ["O", 0.4296, 0.743, 0.2681], ["Ti", 0.861, 0.7909, 0.3484], ["Sc", 0.3311, 0.9177, 0.4612], ["O", 0.765, 0.6136, 0.3638], ["O", 0.7053, 0.8172, 0.5245], ["O", 0.3503, 0.1179, 0.6165], ["O", 0.9667, 0.3342, 0.4427], ["Sc", 0.7941, 0.1884, 0.5858], ["Ti", 0.6122, 0.8889, 0.6546], ["O", 0.1986, 0.026, 0.4632], ["Sc", 0.583, 0.2247, 0.4904], ["O", 0.5323, 0.6416, 0.347], ["Ti", 0.5569, 0.8466, 0.5026], ["O", 0.7569, 0.8234, 0.7904], ["O", 0.3256, 0.2949, 0.7994], ["O", 0.9928, 0.5179, 0.3265], ["O", 0.1903, 0.405, 0.6167], ["O", 0.928, 0.8443, 0.6572], ["O", 0.2772, 0.2571, 0.5454], ["Ti", 0.829, 0.1596, 0.4656], ["O", 0.6263, 0.0197, 0.3031], ["O", 0.391, 0.0464, 0.5231], ["O", 0.1512, 0.7547, 0.5054], ["O", 0.4429, 0.9161, 0.648], ["O", 0.9563, 0.2149, 0.5328], ["O", 0.8376, 0.3784, 0.7466], ["O", 0.0571, 0.9108, 0.7385], ["O", 0.8406, 0.5842, 0.2514], ["O", 0.1735, 0.1234, 0.3646], ["Ti", 0.3589, 0.4022, 0.4995], ["Ti", 0.4707, 0.4237, 0.8352], ["O", 0.4639, 0.3589, 0.8997], ["O", 0.4755, 0.095, 0.4268], ["O", 0.8838, 0.2794, 0.6512], ["Sc", 0.8705, 0.8893, 0.5883], ["O", 0.2217, 0.4765, 0.5119], ["Ti", 0.4216, 0.8769, 0.3043], ["Ti", 0.0085, 0.6489, 0.2785], ["Sc", 0.5414, 0.7047, 0.7704], ["O", 0.2096, 0.6662, 0.6156], ["Ti", 0.4574, 0.5914, 0.2843], ["O", 0.6414, 0.1073, 0.7778], ["Sc", 0.8502, 0.3759, 0.3828], ["O", 0.9795, 0.5662, 0.422], ["O", 0.4678, 0.5253, 0.7317], ["O", 0.6577, 0.0488, 0.6894], ["O", 0.6852, 0.4403, 0.5884], ["Ti", 0.4118, 0.9995, 0.5916], ["Ti", 0.823, 0.8528, 0.4701], ["O", 0.2005, 0.1851, 0.6847], ["O", 0.2219, 0.7802, 0.3132], ["O", 0.1838, 0.8258, 0.406], ["O", 0.7818, 0.2783, 0.511], ["Sc", 0.4794, 0.0172, 0.7255], ["Ti", 0.5312, 0.2083, 0.3673], ["Ti", 0.0874, 0.7003, 0.5697], ["O", 0.7948, 0.9121, 0.3343], ["Ti", 0.229, 0.2643, 0.6194], ["O", 0.9698, 0.9056, 0.5159], ["Sc", 0.6263, 0.4958, 0.419], ["O", 0.7611, 0.1294, 0.3964], ["O", 0.7767, 0.656, 0.4697], ["Ti", 0.7428, 0.4704, 0.7489], ["Ti", 0.0484, 0.7311, 0.7326], ["Ti", 0.6797, 0.9569, 0.3665], ["O", 0.0975, 0.6778, 0.7901], ["O", 0.5306, 0.3844, 0.4932], ["O", 0.4194, 0.3792, 0.6396], ["O", 0.3117, 0.4253, 0.2973], ["O", 0.4427, 0.8054, 0.7372], ["O", 0.4005, 0.051, 0.325], ["O", 0.4712, 0.8415, 0.3659], ["O", 0.4719, 0.1914, 0.7095], ["Sc", 0.6668, 0.5691, 0.5413], ["Sc", 0.3027, 0.3593, 0.3691], ["Sc", 0.1492, 0.9831, 0.6634], ["O", 0.4465, 0.69, 0.6429], ["O", 0.6397, 0.0305, 0.492], ["O", 0.0105, 0.8178, 0.3085], ["Sc", 0.8229, 0.6103, 0.6374], ["O", 0.2336, 0.8524, 0.7018], ["Sc", 0.0537, 0.4717, 0.6484], ["O", 0.6634, 0.4682, 0.6851], ["O", 0.2203, 0.2854, 0.4433], ["O", 0.6576, 0.8342, 0.4276], ["O", 0.6979, 0.6852, 0.608], ["Sc", 0.9996, 0.7303, 0.4552], ["O", 0.1138, 0.6589, 0.2243], ["H", 0.6577, 0.1222, 0.3064], ["H", 0.5557, 0.5057, 0.2166], ["H", 0.0609, 0.6279, 0.1929], ["H", 0.749, 0.5795, 0.2503], ["H", 0.7836, 0.781, 0.8169], ["H", 0.5209, 0.4212, 0.9265], ["H", 0.1248, 0.6072, 0.7867], ["H", 0.6453, 0.1733, 0.8027]]}, "definitions": "The barrier for holes is the channel's valence edge less the insulator's, and that for electrons is the insulator's conduction edge less the channel's. By our own rule, the glass's valence edge passes over one filled level for every 20 anions, which in oxides usually puts it 0.2 to 0.7 eV under the highest, and with nitrogen can put it further. Its conduction edge passes over up to as many empty levels that are spread over fewer than ten atoms.", "run_times": ["r²SCAN and HSE06 on the channel in our DFT code, 2 runs (3 to 12 atoms): 8 to 30 s each on 16 vCPUs (AMD EPYC, Intel Xeon).", "melt, quench and vibrations of the glass with PET-MAD, 6 runs (110 atoms): 2,311 to 3,301 s each on 4 vCPUs (AMD EPYC).", "r²SCAN relaxation of the glass in our DFT code, 6 runs (110 atoms): 186 to 826 s each on 16 vCPUs (AMD EPYC, Intel Xeon).", "levels of the glass in our DFT code, once with HSE06 and twice with dielectric-dependent PBE0, 6 runs (110 atoms): 238 to 871 s each on 16 vCPUs (AMD EPYC, Intel Xeon).", "melt and quench of the film with PET-MAD, 16 runs (133 atoms): 945 to 2,440 s each on 4 vCPUs (AMD EPYC, Intel Xeon).", "relaxation of the sheet on the film with PET-MAD and D3, 16 runs (169 atoms): 344 to 1,598 s each on 4 vCPUs (AMD EPYC, Intel Xeon).", "r²SCAN+rVV10 relaxation of the stack in our DFT code, 16 runs (169 atoms): 71 to 302 s each on 16 vCPUs (AMD EPYC, Intel Xeon)."]}